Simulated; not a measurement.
{"material": "YPtGe", "space_group": "Pnma (62)", "method": "Plane-wave PAW DFT in our DFT code, on a perfect, fully ordered crystal, which may really be disordered, or stable only at another pressure or temperature. The main method, r²SCAN, relaxed it at 0 K within its space group, and searched its primitive cell for a lower electronic or magnetic state. Its Fermi surface is in r²SCAN, PBEsol, LAK (the meta-GGA of Lebeda, Aschebrock and Kümmel), HSE06 and r²SCAN with spin–orbit coupling, all from that structure and any moments, with no further search. Spin–orbit coupling is left out unless it's named. The interpolated bands were cut into sheets at a row of energies, for a thermal mean at 295 K, and Chambers's formula was summed over the electrons' semiclassical orbits on them, without magnetic breakdown. Except in any section on phonons, the scattering isn't calculated. Every state is assumed to have either the same mean free path λ or the same relaxation time, whose size then cancels from the weak-field Hall coefficient. In r²SCAN, PBEsol, LAK, HSE06 and r²SCAN with spin–orbit coupling the sheets are the program's coarser ones, since the run with the usual ones failed. The Hall tensors for assumed scattering in r²SCAN, PBEsol, LAK, HSE06 and r²SCAN with spin–orbit coupling, at 295 K, and any bands' parts of them, come instead from further runs, in which our own code summed the weak-field limit of Chambers's formula over the sheets' triangles, with no orbits. Those sheets were cut at the usual accuracy, though in r²SCAN, PBEsol, LAK and HSE06 without the program's optional refinement.", "definitions": "The Hall tensor R is that of E = (R B) × J, and is negative for electrons. Its mean is a third of its trace. The Hall density is 1/|eR|, from that mean, and counts the carriers only for a single round pocket. ρλ is the resistivity times an equal path, and its mean is that of the mean conductivity. The Hall mobility is the size of the mean R over the mean resistivity, so in an anisotropic metal it mixes directions. It's left out where the anisotropy is extreme, or puts it above the mobility for every choice of axes. The ballistic conductance is per area of the named plane. x lies along a, y in the plane of a and b, and z at right angles to both.", "tests": "Our tests, as shares of a Hall tensor's largest component (or of 0.5e-10 m³/C, if that is more), for assumed scattering: in the main method, finer meshes and sheets moved about 4,000 metals' tensors at 0 K by a median 0.3%, about one in 100 by over 10%, and the worst by 56%. Our own sum over the triangles stands in for the orbits where the usual sheets failed, where ρλ differs over tenfold between directions, or where the tensors at 0 and 295 K lie very far apart. In PBEsol, VASP with BoltzTraP2 repeated 131 cells of up to 8 atoms within a median 2.5% for equal paths and 5% for equal times, though a tenth were over about 20% off, and the worst 73%. The finer settings moved the mean transverse magnetoresistance at 100 T nm by a median 0.3% of itself and up to 20%, where it's over 0.001%. HSE06's k-mesh is twice as coarse as the others', and neither it nor the phonons' meshes were tested.", "lab_check": "Our Hall coefficients missed their lab check, which was fixed beforehand for equal paths. In 15 nonmagnetic compounds at room temperature, two of them silicides and none an aluminide, the main method's differed from the measured ones by a median 59%, with one sign wrong, and 5 of 14 elements' signs were wrong too. For equal times the compounds' differed by 57%, with no sign wrong. With the phonons' own scattering they differed by 39%, with no sign wrong, in the 14 that gave a value. Most of the measurements are of films or were read off figures, and three doubtful ones were left out. Other studies of three of our worst misses, which we looked for only afterwards, differ from those used by up to tenfold and lie nearer to ours, so these figures may overstate our errors up to twofold.", "series": ["Crystals in Pnma with 4 Ge, 4 Pt and 4 X in the primitive cell: Hall coefficients", "Crystals in Pnma with 4 Ge, 4 Y and 4 X in the primitive cell: Hall coefficients", "Crystals in Pnma with 4 Pt, 4 Y and 4 X in the primitive cell: Hall coefficients"], "doubts": ["Some of these results are doubtful; see the notes after them."], "with_the_phonons'_scattering": "Its phonons weren't calculated, so its stability is unchecked too.", "Hall_coefficient_at_295_K_for_assumed_scattering_1e-10_m3_C": {"r²SCAN": {"equal_mean_free_paths": {"field along a": 4.04, "field along b": -0.224, "field along c": 2.69, "mean": 2.17}, "equal_relaxation_times": {"field along a": 7.7, "field along b": 1.19, "field along c": 3.97, "mean": 4.29}}, "PBEsol": {"equal_mean_free_paths": {"field along a": 4.32, "field along b": -0.846, "field along c": 2.35, "mean": 1.94}, "equal_relaxation_times": {"field along a": 7.33, "field along b": 0.919, "field along c": 3.48, "mean": 3.91}}, "LAK": {"equal_mean_free_paths": {"field along a": 3.92, "field along b": 0.174, "field along c": 2.71, "mean": 2.27}, "equal_relaxation_times": {"field along a": 7.86, "field along b": 1.27, "field along c": 4.05, "mean": 4.39}}, "HSE06": {"equal_mean_free_paths": {"field along a": 3.73, "field along b": 0.698, "field along c": 2.81, "mean": 2.41}, "equal_relaxation_times": {"field along a": 7.63, "field along b": 1.25, "field along c": 3.89, "mean": 4.26}}, "r²SCAN with spin–orbit coupling": {"equal_mean_free_paths": {"field along a": 3.94, "field along b": 0.203, "field along c": 2.79, "mean": 2.31}, "equal_relaxation_times": {"field along a": 7.81, "field along b": 1.02, "field along c": 3.99, "mean": 4.27}}}, "its_mean_for_equal_paths": {"sign": "All 5 methods with a value have it positive, though they share that assumption.", "range_across_methods_1e-10_m3_C": 0.47, "as_percent_of_their_mean_size": 21.0}, "from_that_mean": {"r²SCAN": {"sign": "as of holes", "Hall_density_1e22_per_cm3": 2.88, "Hall_density_per_atom": 0.557, "Hall_mobility_for_each_nm_of_path_cm2_V_s": 1.24}, "PBEsol": {"sign": "as of holes", "Hall_density_1e22_per_cm3": 3.21, "Hall_density_per_atom": 0.623, "Hall_mobility_for_each_nm_of_path_cm2_V_s": 1.13}, "LAK": {"sign": "as of holes", "Hall_density_1e22_per_cm3": 2.75, "Hall_density_per_atom": 0.533, "Hall_mobility_for_each_nm_of_path_cm2_V_s": 1.29}, "HSE06": {"sign": "as of holes", "Hall_density_1e22_per_cm3": 2.59, "Hall_density_per_atom": 0.501, "Hall_mobility_for_each_nm_of_path_cm2_V_s": 1.36}, "r²SCAN with spin–orbit coupling": {"sign": "as of holes", "Hall_density_1e22_per_cm3": 2.7, "Hall_density_per_atom": 0.523, "Hall_mobility_for_each_nm_of_path_cm2_V_s": 1.25}}, "by_band_in_r²SCAN_for_equal_paths": {"about": "The bands near the Fermi level, upwards in energy, but for those with next to no part. Two that a screw axis sticks together on a face of the zone count as one.", "bands": [{"percent_of_the_conductivity": 9.9, "part_of_the_mean_Hall_coefficient_1e-10_m3_C": 1.76}, {"percent_of_the_conductivity": 46.6, "part_of_the_mean_Hall_coefficient_1e-10_m3_C": 0.931}, {"percent_of_the_conductivity": 43.5, "part_of_the_mean_Hall_coefficient_1e-10_m3_C": -0.518}]}, "magnetoresistance": {"about": "The rise of the resistivity in a field, in % and to no finer than 0.001, for equal paths. It depends only on the field times the path. A mean is over fields and currents along x, y and z. These values have no lab check.", "transverse_mean": {"r²SCAN": {"100 T nm": 2.3, "1000 T nm": 50.0}, "PBEsol": {"100 T nm": 2.3, "1000 T nm": 50.0}, "LAK": {"100 T nm": 2.4, "1000 T nm": 50.0}, "HSE06": {"100 T nm": 2.3, "1000 T nm": 48.0}, "r²SCAN with spin–orbit coupling": {"100 T nm": 3.2, "1000 T nm": 76.0}}, "longitudinal_mean": {"r²SCAN": {"100 T nm": 1.3, "1000 T nm": 24.0}, "PBEsol": {"100 T nm": 1.3, "1000 T nm": 22.0}, "LAK": {"100 T nm": 1.4, "1000 T nm": 24.0}, "HSE06": {"100 T nm": 1.4, "1000 T nm": 25.0}, "r²SCAN with spin–orbit coupling": {"100 T nm": 1.2, "1000 T nm": 19.0}}, "in_r²SCAN_at_100_T_nm": {"field along x": {"current along x": 1.5, "current along y": 0.41, "current along z": 3.9}, "field along y": {"current along x": 2.0, "current along y": 0.24, "current along z": 3.6}, "field along z": {"current along x": 3.3, "current along y": 0.74, "current along z": 2.3}}}, "Fermi_surface": {"r²SCAN": {"rho_lambda_1e-16_ohm_m2": {"along a": 21.0, "along b": 12.0, "along c": 24.4, "mean": 17.5}, "mean_speed_1e5_m_s": 5.97, "ballistic_conductance_1e15_S_m2": {"(001)": 0.343, "(100)": 0.387, "(010)": 0.544, "(110)": 0.501, "(101)": 0.37, "(011)": 0.508, "(111)": 0.479}}, "PBEsol": {"rho_lambda_1e-16_ohm_m2": {"along a": 19.6, "along b": 12.3, "along c": 23.7, "mean": 17.2}, "mean_speed_1e5_m_s": 5.49, "ballistic_conductance_1e15_S_m2": {"(001)": 0.35, "(100)": 0.405, "(010)": 0.536, "(110)": 0.499, "(101)": 0.385, "(011)": 0.504, "(111)": 0.48}}, "LAK": {"rho_lambda_1e-16_ohm_m2": {"along a": 21.1, "along b": 12.0, "along c": 24.8, "mean": 17.5}, "mean_speed_1e5_m_s": 6.11, "ballistic_conductance_1e15_S_m2": {"(001)": 0.338, "(100)": 0.386, "(010)": 0.543, "(110)": 0.5, "(101)": 0.367, "(011)": 0.506, "(111)": 0.477}}, "HSE06": {"rho_lambda_1e-16_ohm_m2": {"along a": 20.9, "along b": 12.1, "along c": 25.7, "mean": 17.7}, "mean_speed_1e5_m_s": 6.97, "ballistic_conductance_1e15_S_m2": {"(001)": 0.33, "(100)": 0.385, "(010)": 0.54, "(110)": 0.499, "(101)": 0.364, "(011)": 0.501, "(111)": 0.473}}, "r²SCAN with spin–orbit coupling": {"rho_lambda_1e-16_ohm_m2": {"along a": 24.0, "along b": 12.0, "along c": 27.2, "mean": 18.6}, "mean_speed_1e5_m_s": 5.54, "ballistic_conductance_1e15_S_m2": {"(001)": 0.31, "(100)": 0.343, "(010)": 0.533, "(110)": 0.484, "(101)": 0.335, "(011)": 0.491, "(111)": 0.46}}}, "at_0_K": {"Hall_coefficient_1e-10_m3_C": {"r²SCAN": {"equal_mean_free_paths": {"field along a": 3.86, "field along b": 0.058, "field along c": 3.2, "mean": 2.37}, "equal_relaxation_times": {"field along a": 7.64, "field along b": 1.12, "field along c": 4.08, "mean": 4.28}}}, "largest_change_of_a_component_with_finer_meshes_and_sheets_in_r²SCAN": {"equal_mean_free_paths": {"1e-10_m3_C": 0.018, "percent_of_the_largest_component": 0.5}, "equal_relaxation_times": {"1e-10_m3_C": 0.005, "percent_of_the_largest_component": 0.1}}}, "copper_calculated_likewise": {"Hall_coefficient_at_295_K_1e-10_m3_C": {"with_the_phonons'_scattering": {"r²SCAN": -0.399, "PBEsol": -0.389, "RPBE": -0.477}, "equal_mean_free_paths": {"r²SCAN": -0.357, "PBEsol": -0.358, "LAK": -0.35, "HSE06": -0.375}, "equal_relaxation_times": {"r²SCAN": -0.452, "PBEsol": -0.453, "LAK": -0.444, "HSE06": -0.472}}, "transverse_magnetoresistance_at_100_T_nm_percent": {"r²SCAN": 0.027, "PBEsol": 0.027, "LAK": 0.027, "HSE06": 0.028}}, "structure_in_r²SCAN": {"conventional_cell": {"lengths_A": [7.0402, 4.3523, 7.5862], "angles_deg": [90.0, 90.0, 90.0]}, "primitive_vectors_A": [[7.0402, 0.0, 0.0], [0.0, 4.3523, 0.0], [0.0, 0.0, 7.5862]], "fractional_sites": [["Y", 0.0031, 0.25, 0.2045], ["Y", 0.4969, 0.75, 0.7045], ["Y", 0.9969, 0.75, 0.7955], ["Y", 0.5031, 0.25, 0.2955], ["Pt", 0.2961, 0.25, 0.9164], ["Pt", 0.2039, 0.75, 0.4164], ["Pt", 0.7039, 0.75, 0.0836], ["Pt", 0.7961, 0.25, 0.5836], ["Ge", 0.1899, 0.25, 0.5892], ["Ge", 0.3101, 0.75, 0.0892], ["Ge", 0.8101, 0.75, 0.4108], ["Ge", 0.6899, 0.25, 0.9108]]}, "notes_on_the_results": {"doubts": ["In HSE06 the program warned of a possible lower state, with a gap or unpaired spins, though true metals can get that warning too. None was searched for.", "For a field along at least one axis, the Hall coefficient's sign depends on the scattering.", "In r²SCAN its ρλ differs 2-fold between directions, so a polycrystal's Hall coefficient can lie far from this mean."]}, "run_times": ["r²SCAN relaxation of the crystal, with a search for lower electronic states, in our DFT code (12 atoms): 161 s on 32 vCPUs (AMD EPYC).", "r²SCAN Fermi sheets at 295 K, with their orbits in a magnetic field, in our DFT code, in which at least one calculation stopped for want of memory: 116 s on 16 vCPUs (Intel Xeon).", "r²SCAN Fermi sheets at 295 K, with their orbits in a magnetic field, in our DFT code (12 atoms): 49 s on 16 vCPUs (AMD EPYC).", "r²SCAN Fermi sheets at 0 K, with their orbits in a magnetic field, in our DFT code, 2 runs (12 atoms): 75 to 266 s each on 16 vCPUs (Intel Xeon).", "PBEsol Fermi sheets at 295 K, with their orbits in a magnetic field, in our DFT code, in which at least one calculation stopped for want of memory: 65 s on 16 vCPUs (AMD EPYC).", "PBEsol Fermi sheets at 295 K, with their orbits in a magnetic field, in our DFT code (12 atoms): 103 s on 16 vCPUs (Intel Xeon).", "LAK Fermi sheets at 295 K, with their orbits in a magnetic field, in our DFT code, in which at least one calculation stopped for want of memory: 139 s on 16 vCPUs (AMD EPYC).", "LAK Fermi sheets at 295 K, with their orbits in a magnetic field, in our DFT code (12 atoms): 105 s on 16 vCPUs (Intel Xeon).", "HSE06 Fermi sheets at 295 K, with their orbits in a magnetic field, in our DFT code, in which at least one calculation stopped for want of memory: 178 s on 16 vCPUs (Intel Xeon).", "HSE06 Fermi sheets at 295 K, with their orbits in a magnetic field, in our DFT code (12 atoms): 112 s on 16 vCPUs (Intel Xeon).", "r²SCAN with spin–orbit coupling Fermi sheets at 295 K, with their orbits in a magnetic field, in our DFT code, in which at least one calculation stopped for want of memory: 1,030 s on 16 vCPUs (Intel Xeon).", "r²SCAN with spin–orbit coupling Fermi sheets at 295 K, with their orbits in a magnetic field, in our DFT code (12 atoms): 126 s on 16 vCPUs (AMD EPYC).", "r²SCAN Fermi sheets at 295 K, for the sum over their triangles, in our DFT code (12 atoms): 142 s on 16 vCPUs (Intel Xeon).", "PBEsol Fermi sheets at 295 K, for the sum over their triangles, in our DFT code (12 atoms): 39 s on 16 vCPUs (Intel Xeon).", "LAK Fermi sheets at 295 K, for the sum over their triangles, in our DFT code (12 atoms): 37 s on 16 vCPUs (AMD EPYC).", "HSE06 Fermi sheets at 295 K, for the sum over their triangles, in our DFT code (12 atoms): 87 s on 16 vCPUs (AMD EPYC).", "r²SCAN with spin–orbit coupling Fermi sheets at 295 K, for the sum over their triangles, in our DFT code, 2 runs (12 atoms): 119 to 893 s each on 16 vCPUs (AMD EPYC)."]}